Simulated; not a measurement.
{"material": "amorphous Ni₆₉Si₁₉Mg₁₂", "nominal_atomic_percent": {"Mg": 12.0, "Ni": 69.0, "Si": 19.0}, "how_its_cells_were_made": "The learned potential PET-MAD-S 1.6 cooled 6 melts of about 100 atoms (starting temperature 1800 to 1900 K) at 20 to 21 K/ps, with its pressure corrected to DFT's, to 45% of their starting temperature, and then to 300 K in a few ps. VASP, in r²SCAN at one k-point, without spin, then relaxed each glass's atoms and volume at 0 K. So fast a quench leaves more disorder than a real glass has, and the composition may really crystallise or unmix.", "cells": 6, "density": {"method": "The volume that VASP's r²SCAN gave after the learned potential's quench.", "known_error": "Against 31 measured amorphous metals it was 3% high on average, and its root-mean-square error in a change was 9%.", "g_per_cm3": 6.97}, "resistivity": {"method": "Calculated by the Kubo–Greenwood formula, in r²SCAN without spin, by our plane-wave PAW DFT code, at 500 eV on a shifted 3×3×3 mesh. The formula's delta function is broadened to a half-width of 0.1 eV at 1/e of its height. The cells' conductivities are averaged over the axes and then over the cells. The structure is VASP's relaxed one, with no thermal motion, so the temperature enters only by the Fermi function. Spin–orbit coupling, localisation beyond the cell, and a real sample's impurities, voids and surfaces are left out.", "known_error": "It narrowly missed our bar on 93 measured amorphous metals with under 40% of Mn, Fe and Co. It was about 10% low on average, and the root-mean-square error of the logarithm was 26% (32% among films), against 53% for one constant. By a split made afterwards, the 71 that are based on transition metals give 21% against 28%, with 83% of clearly different pairs in the right order, where our bar is 85%. All ten that measure over 300 µΩ cm came out at 0.4 to 0.7 of that. Only one of the 93 held nitrogen, and none was a boride or phosphide of an early transition metal.", "numerical_tests": "In tests on other cells, a 4×4×4 mesh moved seven resistivities by −2 to +7%. In PBEsol, 200 atoms moved three glasses' by about 1%, and raised a better conductor's by 19%. Our own sum on VASP's matrix elements agreed within 3% in three cells, in r²SCAN and PBEsol.", "cautions": ["Some of these results are doubtful; see the notes after them."], "at_300_k_microohm_cm": 103.0, "its_standard_error_over_the_cells": 2.0, "by_cell_microohm_cm": {"1": 103.0, "2": 95.8, "3": 107.0, "4": 104.0, "5": 105.0, "6": 105.0}, "at_other_broadenings_microohm_cm": {"0.05 eV": 102.0, "0.2 eV": 110.0, "0.4 eV": 128.0}, "notes_on_the_results": {"cautions": ["In cells 1 and 6, the program found no broadening at which the conductivity is level at 300 K.", "Among the checked alloys that were calculated at 100 to 200 µΩ cm, one constant did as well as this method (22%), so a small difference from another such alloy may not be real."]}}, "thermal_conductivity": {"method": "The electrons' part is from the same Kubo–Greenwood sums, in r²SCAN without spin, by our plane-wave PAW DFT code. The vibrations' part is by the harmonic theory of Allen and Feldman, in r²SCAN without spin, by our plane-wave PAW DFT code. That relaxed the atoms of cells 1 and 2 again, and found the force constants by perturbation theory, at 500 eV and Γ with the levels smeared by 0.2 eV. They were interpolated to 4×4×4 wavevectors, and the theory's delta function was given a standard deviation of 0.69 meV. The structure is frozen at every temperature. Anharmonicity and the long free paths of sound waves are left out.", "known_error": "It failed our check on 17 totals from laboratories, with a root-mean-square error of the logarithm of 44%, against 42% for a guess from one resistivity for all. Without one paper's three Fe–Sn films, whose values are indirect, those are 27 and 39%. By a split made afterwards, the seven non-magnetic ones, all bulk glasses of Zr or Pd, give 9 and 15%, but are too few to judge by. The electrons' part has the resistivity's error. In five non-magnetic glasses the vibrations' part was 0.4 to 0.8 of what the measured total leaves after the Wiedemann–Franz law. Only room temperature was compared.", "total_at_300_k_w_per_m_k": 7.85, "electrons_part_at_300_k_w_per_m_k": 7.06, "their_lorenz_number_v2_per_k2": 2.43e-08, "vibrations_part_at_300_k_w_per_m_k": 0.78, "total_by_temperature_w_per_m_k": {"100 K": 2.92, "150 K": 4.22, "200 K": 5.45, "250 K": 6.65, "300 K": 7.85, "400 K": 10.2, "500 K": 12.5, "600 K": 14.8}}, "thermopower": {"method": "The same Kubo–Greenwood sums, in r²SCAN without spin, by our plane-wave PAW DFT code.", "known_error": "It isn't converged in the mesh or the broadening, and halving or doubling that flipped its sign in about a third of 270 alloys. In three papers' nine glasses, eight of them based on Ca or Ga, its sign was right, and its root-mean-square error was 4 µV/K, against 6 for guessing zero. It didn't follow their changes with composition.", "at_300_k_microvolt_per_k": -3.3, "its_standard_error_over_the_cells": 2.0, "at_other_broadenings_microvolt_per_k": {"0.05 eV": -2.1, "0.2 eV": -3.1}}, "density_of_states": {"method": "Our sums over the same levels, in r²SCAN without spin, by our plane-wave PAW DFT code, each broadened by exp(−x²/s²) with s = 0.15 eV, and counting both spins.", "known_error": "It wasn't checked against measurements. A measured Sommerfeld coefficient is larger than the bare one, by the electrons' coupling to vibrations and spins.", "at_the_fermi_level_per_ev_and_atom": 0.66, "bare_sommerfeld_coefficient_mj_per_k2_and_mole_of_atoms": 1.5, "by_depth_below_the_fermi_level_per_ev_and_atom": {"0.5 eV": 1.56, "1 eV": 2.12, "1.5 eV": 1.91, "2 eV": 1.73, "2.5 eV": 1.84, "3 eV": 1.67, "3.5 eV": 1.1, "4 eV": 0.7, "4.5 eV": 0.54, "5 eV": 0.39, "5.5 eV": 0.31, "6 eV": 0.29, "6.5 eV": 0.26, "7 eV": 0.21, "7.5 eV": 0.05, "8 eV": 0.0}}, "thermodynamics": {"method": "Our harmonic sums over the modes of cells 1 and 2, in r²SCAN without spin, by our plane-wave PAW DFT code, at constant volume and with no part for electrons or spins.", "known_error": "They weren't checked against measurements. They leave out anharmonicity, expansion, the glass transition and the configurational entropy.", "heat_capacity_j_per_g_k": {"100 K": 0.254, "150 K": 0.353, "200 K": 0.408, "250 K": 0.44, "300 K": 0.46, "400 K": 0.481, "500 K": 0.492, "600 K": 0.498}, "vibrational_entropy_at_300_k_j_per_k_and_mole_of_atoms": 27.9, "zero_point_energy_mev_per_atom": 41.2}, "run_times": ["r²SCAN ground state and Kubo–Greenwood sums in our DFT code, 6 runs (100 atoms): 170 to 203 s each on 16 vCPUs (AMD EPYC).", "r²SCAN relaxation, perturbation theory and Allen–Feldman sums in our DFT code, 2 runs (100 atoms): 645 to 646 s each on 16 vCPUs (AMD EPYC)."]}